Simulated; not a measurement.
{"material": "amorphous B₆₄Al₂₀Mg₁₆ oxide", "family": "silicate glasses and oxynitrides", "design": {"base": "B", "second": "Al", "second_percent": 20, "third": "Mg", "third_percent": 16, "fourth": null, "fourth_percent": 0, "nitrogen": 0}, "nominal_atomic_percent": {"Al": 8.26, "B": 26.45, "Mg": 6.61, "O": 58.68}, "method": "One cell of this glass, which learned potentials quenched from the melt and DFT then relaxed. One cell's values scatter about the glass's. Springs kept the hot anions from pairing. So fast a quench leaves more disorder than a real glass has, and the composition may really crystallise or unmix. VASP then calculated the cells in r²SCAN+rVV10 at one k-point, without spin. A cell counts as relaxed if no force is over 0.15 eV/Å. A learned potential proposes how the ions follow a strain or a field, and directions in which it slides are pinned. That can leave one cell's modulus a fifth too high. The moduli are Voigt's averages, an upper bound. Neighbours are counted within 1.32 times the cation's usual distance to its three nearest anions, and their means are over the cations. The mean bond length averages each kind of bond's median. The formation energy is from the elements' crystals and molecules, whose runs had their own cutoff and k-meshes, with no correction. The electrons' responses are plain r²SCAN's. The spectrum is of independent electrons on a finer mesh, with the empty bands raised by HSE06's shift. Tauc's line is fitted where α is 30,000 to 200,000 per cm, and no gap is given where it ends well below the cells' lowest transitions. The index is at 633 nm, from ε∞ in a finite field, with that spectrum's dispersion.", "check_against_measurements": {"summary": "Against measurements on dense films and bulk glasses of oxides and oxynitrides, this method's mean error, and its root-mean-square error in a change, were: density 1% low and 5% (45 cases); Young's modulus 18% low and 21% (29 cases); index 1% high and 3% (34 cases); dielectric constant κ 3% low and 37% (76 cases); Tauc gap 13% low and 23% (31 cases, and 1 with no value). Over amorphous materials of all sorts, they were 1% high and 2% for 50 bond lengths, and 1% high and 13% for 53 coordination numbers. No formation energy or thermal conductivity was compared.", "properties": {"density": {"bar": "met", "least_change_taken_as_resolved": "12%"}, "Young's modulus": {"bar": "missed, with an error in a change of 21% (23% among films), against a bar of 11% and 64% for predicting no change", "least_change_taken_as_resolved": "26%"}, "refractive index": {"bar": "missed, with an error in a change of 4.1% among films, against a bar of 3.5% and 19% for predicting no change", "least_change_taken_as_resolved": "7%"}, "dielectric constant κ": {"bar": "missed, with an error in a change of 37% (45% among films), against a bar of 15% and 90% for predicting no change", "least_change_taken_as_resolved": "57%"}, "Tauc gap": {"bar": "missed, with an error in a change of 23%, against a bar of 9% and 39% for predicting no change", "least_change_taken_as_resolved": "26%"}, "mean bond length": {"bar": "missed, with an error in a change of 2.7% among films, against a bar of 2% and 22% for predicting no change", "least_change_taken_as_resolved": "4%"}, "mean coordination number": {"bar": "missed, with an error in a change of 13% (15% among films), against a bar of 10% and 69% for predicting no change", "least_change_taken_as_resolved": "17%"}}}, "atoms_in_the_cell": {"Al": 8, "B": 26, "Mg": 7, "O": 58}, "density_g_per_cm3": 2.221, "mean_coordination": 3.585, "mean_bond_length_angstrom": 1.614, "formation_energy_ev_per_atom": -2.732, "static_dielectric_constant": 5.075, "refractive_index": 1.522, "tauc_gap_ev": 6.825, "electronic_dielectric_constant": 2.289, "hse06_gap_between_levels_at_gamma_ev": 5.954, "failures": ["It gave no elastic constants. They came out unstable, which this method's noise can cause."], "structure_from_the_learned_potential": {"cubic_cell_side_angstrom": 10.641, "positions_angstrom": {"Al": [[6.402, 1.333, 4.01], [3.273, 4.906, 9.829], [5.706, 6.88, 9.788], [7.955, 4.421, 8.623], [1.124, 5.444, 5.235], [1.011, 2.864, 3.44], [6.705, 2.751, 6.764], [9.904, 8.99, 8.513]], "B": [[9.167, 2.784, 10.401], [5.638, 9.401, 8.794], [6.168, 9.11, 0.551], [10.261, 6.638, 7.525], [1.776, 5.26, 7.513], [6.865, 9.395, 2.917], [5.57, 4.442, 4.734], [0.744, 9.317, 1.402], [7.11, 7.473, 4.306], [0.466, 6.907, 1.0], [9.381, 6.909, 5.134], [0.696, 2.194, 8.946], [10.091, 0.878, 4.4], [3.762, 1.678, 3.034], [8.262, 6.838, 8.827], [2.359, 9.939, 6.499], [9.452, 9.652, 3.012], [10.562, 0.108, 6.633], [1.502, 4.587, 1.16], [5.209, 3.014, 9.194], [2.779, 7.788, 5.122], [7.424, 4.416, 3.049], [8.18, 2.35, 1.93], [0.854, 0.188, 10.261], [5.016, 6.702, 4.968], [4.723, 0.402, 7.214]], "Mg": [[3.123, 2.026, 0.241], [7.909, 10.326, 5.716], [10.276, 3.218, 6.527], [3.746, 3.35, 6.833], [7.983, 7.327, 1.775], [5.763, 0.983, 0.944], [9.737, 5.191, 2.673]], "O": [[9.384, 10.331, 4.249], [8.353, 3.576, 7.087], [8.451, 3.897, 10.223], [2.013, 6.812, 4.639], [7.099, 1.64, 2.344], [0.058, 9.381, 2.584], [6.368, 6.903, 5.284], [9.833, 6.669, 1.38], [7.685, 5.685, 2.813], [9.432, 7.155, 6.437], [5.282, 8.14, 8.656], [8.328, 9.306, 2.351], [6.526, 7.811, 0.46], [6.402, 3.293, 8.525], [6.118, 9.814, 1.722], [6.427, 3.858, 3.8], [10.149, 6.023, 4.446], [1.184, 10.472, 7.011], [1.077, 2.689, 7.79], [1.4, 5.905, 0.826], [4.011, 1.242, 1.762], [3.534, 10.386, 7.011], [0.469, 5.54, 6.976], [2.459, 3.883, 0.469], [2.21, 8.981, 5.55], [1.264, 10.481, 0.88], [2.045, 5.472, 8.775], [1.527, 1.342, 9.769], [2.547, 4.849, 6.46], [4.041, 3.652, 8.78], [10.076, 2.396, 9.455], [2.561, 2.229, 3.333], [10.545, 10.185, 9.596], [8.448, 3.556, 2.572], [8.919, 1.961, 0.853], [4.915, 1.709, 6.978], [4.155, 7.698, 5.219], [4.73, 5.483, 4.409], [7.254, 1.56, 5.554], [7.108, 6.062, 9.038], [8.455, 7.685, 4.429], [9.459, 10.092, 7.089], [9.246, 5.941, 8.44], [0.983, 8.158, 0.77], [6.737, 10.21, 4.049], [4.545, 5.847, 10.405], [10.355, 1.192, 5.737], [6.519, 8.013, 3.185], [5.864, 9.929, 10.107], [5.792, 10.311, 7.756], [0.693, 4.057, 2.133], [8.388, 8.161, 8.979], [5.075, 2.154, 10.213], [4.716, 1.633, 4.004], [5.556, 3.926, 5.975], [0.302, 7.668, 8.15], [0.653, 3.778, 4.867], [10.412, 1.628, 3.374]]}}, "structure_relaxed_by_dft": {"cubic_cell_side_angstrom": 10.605, "positions_angstrom": {"Al": [[6.383, 1.333, 4.006], [3.255, 4.88, 9.784], [5.683, 6.846, 9.745], [7.935, 4.41, 8.592], [1.131, 5.427, 5.199], [0.978, 2.836, 3.422], [6.687, 2.758, 6.736], [9.864, 8.98, 8.503]], "B": [[9.155, 2.768, 10.352], [5.648, 9.36, 8.735], [6.137, 9.083, 0.541], [10.225, 6.624, 7.501], [1.774, 5.25, 7.48], [6.817, 9.361, 2.916], [5.539, 4.415, 4.702], [0.749, 9.305, 1.437], [7.08, 7.43, 4.289], [0.479, 6.894, 1.0], [9.352, 6.893, 5.11], [0.724, 2.193, 8.894], [10.016, 0.88, 4.408], [3.741, 1.676, 3.042], [8.244, 6.817, 8.814], [2.353, 9.902, 6.496], [9.399, 9.617, 3.034], [10.518, 0.122, 6.627], [1.5, 4.561, 1.147], [5.197, 3.001, 9.151], [2.777, 7.768, 5.089], [7.409, 4.391, 3.034], [8.184, 2.32, 1.926], [0.846, 0.202, 10.249], [4.994, 6.662, 4.934], [4.724, 0.397, 7.18]], "Mg": [[3.121, 2.006, 0.231], [7.821, 10.272, 5.756], [10.245, 3.226, 6.505], [3.712, 3.316, 6.791], [7.957, 7.308, 1.767], [5.747, 0.983, 0.939], [9.71, 5.177, 2.658]], "O": [[9.318, 10.286, 4.277], [8.333, 3.586, 7.051], [8.429, 3.879, 10.192], [2.016, 6.791, 4.594], [7.093, 1.62, 2.342], [0.045, 9.36, 2.607], [6.353, 6.829, 5.262], [9.802, 6.656, 1.363], [7.671, 5.664, 2.803], [9.382, 7.134, 6.418], [5.292, 8.097, 8.593], [8.283, 9.279, 2.347], [6.495, 7.781, 0.453], [6.392, 3.291, 8.492], [6.074, 9.783, 1.715], [6.416, 3.826, 3.784], [10.126, 6.014, 4.42], [1.176, 10.439, 7.0], [1.12, 2.691, 7.74], [1.408, 5.884, 0.824], [4.003, 1.255, 1.763], [3.53, 10.35, 7.007], [0.468, 5.534, 6.938], [2.447, 3.85, 0.449], [2.198, 8.948, 5.541], [1.258, 10.477, 0.911], [2.031, 5.466, 8.745], [1.536, 1.338, 9.73], [2.548, 4.841, 6.424], [4.024, 3.635, 8.734], [10.061, 2.409, 9.386], [2.523, 2.193, 3.348], [10.494, 10.161, 9.597], [8.443, 3.538, 2.555], [8.917, 1.933, 0.837], [4.91, 1.708, 6.965], [4.156, 7.682, 5.19], [4.694, 5.449, 4.364], [7.237, 1.559, 5.543], [7.088, 6.035, 9.014], [8.426, 7.663, 4.4], [9.408, 10.075, 7.087], [9.23, 5.92, 8.427], [1.015, 8.145, 0.806], [6.687, 10.172, 4.055], [4.522, 5.821, 10.37], [10.318, 1.208, 5.734], [6.474, 7.974, 3.179], [5.842, 9.897, 10.051], [5.818, 10.262, 7.684], [0.684, 4.029, 2.115], [8.358, 8.142, 8.968], [5.065, 2.134, 10.165], [4.699, 1.652, 4.013], [5.524, 3.914, 5.951], [0.3, 7.663, 8.124], [0.635, 3.769, 4.838], [10.317, 1.626, 3.367]]}}, "run_times": ["melt and quench on the learned potential PET-MAD-S 1.6 (with VASP's single points, to correct its pressure), 6 runs (97 to 102 atoms): 4,592 to 4,850 s each on 4 vCPUs (AMD EPYC).", "r²SCAN+rVV10 relaxation in VASP, 6 runs (97 to 102 atoms): 261 to 465 s each on 16 vCPUs (AMD EPYC).", "r²SCAN response to a field in VASP, 4 runs (97 to 102 atoms): 916 to 1,209 s each on 16 vCPUs (AMD EPYC).", "r²SCAN+rVV10 force constants in VASP, 4 runs (97 to 102 atoms): 454 to 2,286 s each on 16 vCPUs (AMD EPYC, Intel Xeon).", "r²SCAN+rVV10 elastic constants in VASP, 5 runs (97 to 102 atoms): 684 to 1,488 s each on 16 vCPUs (AMD EPYC, Intel Xeon).", "HSE06 levels in VASP, 4 runs (97 to 102 atoms): 78 to 155 s each on 16 vCPUs (AMD EPYC, Intel Xeon).", "r²SCAN optical spectrum in VASP, 4 runs (97 to 102 atoms): 231 to 374 s each on 16 vCPUs (AMD EPYC).", "r²SCAN response to a field in VASP (again, by damped steps, as the Born charges had missed their sum rule) (97 atoms): 844 s on 16 vCPUs (Intel Xeon).", "r²SCAN+rVV10 elastic constants in VASP, with no result: 898 s on 16 vCPUs (Intel Xeon)."]}